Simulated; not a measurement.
{"formula": "HfZr3O8", "space_group": "I-42m", "property": "core-level binding energy in X-ray photoemission", "of": {"line": "O 1s"}, "method": {"name": "HSE06 without the valence electrons' spin–orbit coupling, with a core electron taken out of one atom in a supercell of 96 atoms, and the valence electrons relaxed (ΔSCF)", "program": "dft", "known_error": "In our tests without moments, this calculation in HSE06 missed 25 measured lines of B to Ti by 0.45 eV on average, mostly on the low side."}, "notes": ["The hole leaves the supercell charged. The DFT code adds 0.40 eV for its periodic images, with the electrons' permittivity of 4.6 to 5.2 that it gives in r²SCAN.", "Counted from the valence band's top, an energy tells as much of that top as of the atom's charge, and a spectrum that is counted from the Fermi level would lie higher.", "The sites of O are numbered as the structure lists them, and a value without a site is the mean over its atoms.", "The energies are the calculation's own, with no measured line to set their scale. In the supercell, the DFT code's search for a lower state of the electrons was off. Satellites, vibrations and surfaces are left out.", "The remaining notes are on the crystal's structure and ground state.", "The gap in r²SCAN is typically 20 to 30% too narrow, by our tests."], "structure": {"cell": {"a": 5.084, "c": 10.444}, "sites": [["Hf", "2a", 0, 0, 0], ["Zr", "2b", 0, 0, 0.5], ["Zr", "4d", 0, 0.5, 0.25], ["O", "8i", 0.2487, 0.2487, 0.098], ["O", "8i", 0.2501, 0.2501, 0.8487]], "relaxed_in": "r²SCAN", "starting_structure": "an ordered model of a disordered alloy, made by putting other elements into a structure from the Materials Project or the Crystallography Open Database and relaxing it with the learned potential PET-OMat"}, "values": {"binding_energy_from_the_valence_band_top_eV": 526.28, "binding_energy_from_the_valence_band_top_by_site_eV": {"O1": 526.28, "O2": 526.27}, "counted_from": "the valence band's top"}, "ground_state": {"method": "r²SCAN", "program": "dft", "energy_above_hull_meV_per_atom": 32, "magnetic_order": "none"}, "notes_on_the_results": {"notes": ["The same calculation in plain r²SCAN gives a mean of 527.63 eV. Part of that difference is the core's own, and alike in all of the element's crystals."]}, "run_times": {"this_property": ["HSE06 single point (12 atoms, 72 k-points): 17 s on 16 vCPUs (AMD EPYC).", "r²SCAN DFPT permittivity and Born charges with their ground state (12 atoms, 75 k-points, further k-points of its own for the field's response): 16 s on 4 vCPUs (AMD EPYC).", "pydefect, image-charge correction: 2 s on 4 vCPUs (AMD EPYC).", "HSE06 ΔSCF core-level binding energy from a ground state and a spin-polarised core-hole run, 2 runs (96 atoms, 9 k-points): 50 to 67 min each on 32 vCPUs (AMD EPYC).", "r²SCAN single point (12 atoms, 72 k-points): 5 s on 4 vCPUs (AMD EPYC).", "r²SCAN ΔSCF core-level binding energy from a ground state and a spin-polarised core-hole run, 2 runs (96 atoms, 9 k-points): 2.1 to 2.7 min each on 16 vCPUs (AMD EPYC).", "Together these used 64 vCPU-hours."]}}